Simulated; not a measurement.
{"formula": "Ca2NpHfN4", "space_group": "P2/m", "property": "altermagnetism and spin splitting", "method": {"name": "r²SCAN", "program": "dft", "known_error": "Its classing of a given order agreed with a second analysis for all 137 antiferromagnets in our tests, so it is as sure as the calculated order and structure."}, "notes": ["These values belong to the calculated collinear order, which may well not be the real one, and another order would have others.", "The values leave out spin–orbit coupling.", "The remaining notes are on the crystal's structure and ground state.", "A partly filled 5f shell has several states in r²SCAN, and a calculation can end in one that is up to 0.1 eV per atom above the lowest, with another gap and another ranking of the magnetic orders. In our tests, r²SCAN's volumes for metals with moments on uranium, plutonium or americium ran from 6% too small to 15% too large.", "The moments on neptunium are the spins alone, without the orbital moment, which opposes the spin and is usually as large or larger. The real moments on neptunium, and their order, may be quite different, and in many such metals they vanish.", "DFT can miss strong correlation in the 5f bands of neptunium, so the real states at the Fermi level may be quite different.", "r²SCAN can give a metal moments that are too large, or that the real one lacks, and can choose the wrong order."], "caution": "The crystal's structure or ground state is in some doubt; see the notes after the results.", "structure": {"cell": {"a": 5.896, "b": 3.402, "c": 5.943, "beta": 108.91}, "sites": [["Ca", "1a", 0, 0, 0], ["Ca", "1e", 0.5, 0.5, 0], ["Np", "1f", 0, 0.5, 0.5], ["Hf", "1g", 0.5, 0, 0.5], ["N", "2m", 0.2527, 0, 0.7158], ["N", "2n", 0.27, 0.5, 0.2857]], "relaxed_in": "r²SCAN", "starting_structure": "a calculated one from the Alexandria database"}, "values": {"is_altermagnet": false, "largest_spin_moment_within_a_sphere_μB": 2.57}, "ground_state": {"method": "r²SCAN", "program": "dft", "energy_above_hull_meV_per_atom": 24, "magnetic_order": "antiferromagnetic"}, "notes_on_the_results": {"notes": ["In the calculated order, spins are parallel out to 3.40 Å, and opposed in all of the Np–Np pairs at 5.90 Å and in none at 5.94 Å. The real crystal's pattern can be another.", "It isn't an altermagnet, since a translation takes one spin's atoms to the other's, which makes the two spins' bands the same at every k-point. None of the orders that were searched is one.", "The remaining notes are on the crystal's structure and ground state.", "The ground state's bands, in r²SCAN, touch or overlap only slightly, and that functional can close a real gap.", "Spin–orbit coupling takes the ground state's density of states at the Fermi level from 0.07 to 0.10 per eV per atom."]}}